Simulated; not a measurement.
{"formula": "YFeO3", "space_group": "Pnma", "property": "the optical frequencies, with the atoms that move in each", "method": {"name": "lattice dynamics at Γ, starting from the crystal as relaxed in r²SCAN", "program": "our DFT code", "run_in": "r²SCAN", "as_run": ["Our DFT code calculated the vibrations at Γ from displacements in r²SCAN, for the relaxed crystal, in its magnetic order."], "in_general": "The harmonic frequencies at the zone centre of the primitive cell are calculated in the ground state's own method and magnetic order, for a metal or an insulator. They leave out the longitudinal shift, anharmonicity and the rest of the zone, so they can't show that a crystal is stable. Against 15 or more crystals' measurements, r²SCAN's and HSE06's highest frequency was typically 2 or 3% off, more if soft. Our DFT code gives the force constants, or VASP the forces on displaced atoms, from which our own scripts take them. The scripts impose the crystal's symmetry and the acoustic sum rule, and find the modes."}, "notes": ["Our DFT code calculated the vibrations at Γ from displacements in r²SCAN, for the relaxed crystal, in its magnetic order."], "structure": {"cell": {"a": 5.601, "b": 7.6, "c": 5.269}, "sites": [["Y", "4c", 0.0701, 0.25, 0.4809], ["Fe", "4a", 0, 0, 0], ["O", "4c", 0.4604, 0.25, 0.6115], ["O", "8d", 0.1954, 0.5573, 0.6927]], "relaxed_in": "r²SCAN", "starting_structure": "a measured one from the Crystallography Open Database"}, "values": {"lowest_optical_vibration_at_Γ_in_cm⁻¹": 96, "highest_vibration_at_Γ_without_the_longitudinal_shift_in_cm⁻¹": 626}, "notes_on_the_results": {"notes": ["Optical vibrations at Γ in cm⁻¹, each with the element that has the largest share of its kinetic energy: 96 (63% Y), 119 (66% Y), 132 (62% Y), 144 (95% Y), 149 (95% Y), 158 (80% Fe), 161 (91% Y), 166 (60% Fe), 167 (42% O), 176 (77% Y), 177 (69% Y), 194 (89% Fe), 197 (46% Y), 206 (69% Fe), 214 (95% Y), 228 (60% O), 236 (55% O), 237 (61% Fe), 250 (76% Fe), 266 (81% O), 273 (77% O), 282 (69% Fe), 301 (74% Fe), 301 (55% O), 302 (86% Fe), 307 (53% O), 312 (95% O), 323 (91% O), 334 (93% O), 338 (87% O), 339 (99% O), 348 (41% Fe), 350 (81% O), 351 (94% O), 356 (97% O), 360 (62% Fe), 397 (100% O), 399 (82% O), 402 (100% O), 407 (98% O), 424 (85% O), 424 (96% O), 466 (100% O), 476 (96% O), 483 (98% O), 490 (98% O), 491 (100% O), 506 (98% O), 514 (98% O), 518 (97% O), 523 (98% O), 534 (85% O), 539 (100% O), 545 (97% O), 590 (96% O), 600 (100% O), 626 (100% O). In a polar crystal these are the transverse frequencies.", "Each element's frequency in cm⁻¹, if one of its atoms moved in every primitive cell, all in step, with the other atoms held, as a root mean square over sites and directions: Y 195, Fe 258 and O 420. The root mean square of all the frequencies at Γ, with the three acoustic ones as zero, is 356 cm⁻¹."]}, "run_times": {"this_calculation": ["Our DFT code, r²SCAN finite-difference Γ-point phonons with their ground state (20 atoms, 72 k-points, spin-polarised): 18 min on 16 vCPUs (Intel Xeon)."]}}